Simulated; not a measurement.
{"material": "amorphous SiO₂/largely crystalline HfO₂ with an oxide layer of Rb, at 10.9×10¹⁴ cations/cm²", "family": "thinner and thicker dipole layers between amorphous silica and largely crystalline hafnia", "design": {"dopant": "Rb", "codopant": null, "share": 50, "cations": 12}, "added_cations_1e14_per_cm2": {"Rb": 10.88}, "method": "Learned potentials made this structure. NEP89 quenched the two films, and PET-MAD relaxed them, and then, with every mass set to 25 u, melted the middle of the stack at 5000 K, held it at 3200 K for 4.5 ps, cooled it to 1400 K in 9 ps and then to 100 K, and relaxed it. r²SCAN at 500 eV (PAW, Γ point, dipole correction) then relaxed it for up to 12 steps, towards 0.12 eV/Å. Atoms tagged 0 stayed where the potentials put them, and those tagged 2 moved as one body. The undoped stacks' and crystalline oxides' values were calculated beforehand in the DFT code, with the same PAW files. A threshold shift is the vacuum step of a blank, which is the same stack with a layer of HfO₂, less this stack's. The blank's layer has as many cations as this one. What HSE06 adds to the blank is taken from a blank with eight. No cell was tested for whether bonds still join the silica to the hafnia.", "check_against_measurements": "At this dose the method failed its check. With La, Al and Y, mean shifts from the blank were 0.37 V off, where predicting no shift gives 0.29, though the three came out in the measured order. From the stack with no layer, which wasn't the check's zero, they were 0.20 V off. The measured values were interpolated or scaled from other doses, and the other elements and quantities are unchecked at this one. No measured shift was compared for Rb.", "limits": "There is no silicon channel, gate metal or fixed charge, and the layer was put at the interface by hand. The potentials have no explicit long-range electrostatics. PET-MAD's energies favour large dipoles more than r²SCAN's do, so it probably exaggerates differences between layers. The slab's free faces can set its gap. The melt's height is fixed by an assumed volume for each oxide, which the added thickness mostly repeats.", "note": "This is one small glass. Its step scatters from glass to glass by 0.6 to 1.2 V, depending on the layer, so only the mean of many is a prediction. A state's shares are as the DFT code divides it among the atoms, and another division would give other shares.", "zero_of_the_shifts": "The blank only adds HfO₂ to HfO₂, which should shift nothing, yet its vacuum step lies 0.41 ± 0.05 V from that of the stack with no layer, for an unknown cause. So the zero of these shifts is unsure by about that much, and those from the blank were mostly more negative than the measured ones.", "threshold_shift_of_all_cells_V": {"mean": -2.973, "standard_error": 0.124, "cells": 98, "mean_from_the_stack_with_no_layer": -2.576}, "r2SCAN": {"vacuum_step_hafnia_less_silica_eV": 2.585, "slab_gap_eV": 1.869, "highest_filled_state_shares": {"Si": 0.0, "O": 0.96, "Hf": 0.04, "Rb": 0.0}, "lowest_empty_state_shares": {"Si": 0.26, "O": 0.71, "Hf": 0.0, "Rb": 0.04}, "threshold_shift_V": -4.812, "largest_force_left_eV_per_angstrom": 0.073, "dopants": {"Rb": {"effective_coordination_number": 4.97, "oxygen_bond_angstrom": 2.867, "share_of_its_oxygens_on_Si": 0.62, "share_of_its_oxygens_on_Hf": 0.38}}, "Si_O_Si_bridges": 45, "oxygens_on_one_Si": 6, "O_O_bonds": 0}, "structure_from_the_learned_potentials": {"cell_angstrom": [10.5, 10.5, 31.0], "elements": "Si O O O O O O Si O Si O O Si O Si Si O O O O O O O Si O Si Si Si O Si O O Si O Si O O O Si Si O O O O O O Si Si O O O O O O Si Si O O O O O Si Si O O O O Si O Si O Si O Hf Hf O Hf Hf Hf O O Hf Hf O O Hf Hf O Hf O O O O O O O Hf O Hf Hf O O O Hf O O O O O O Hf O O Hf O O O Hf O O O Hf O O O Hf O Hf O O O O O O O Hf Hf O Hf Hf O O O O Rb O Rb Rb Rb O Rb Rb Rb O O O Rb Rb Rb O Rb Rb", "tags": "000101010101000101100110101010011100000101101001111000110010110010111110122221212221221211212122211112212211221111111222222112211121212112212111111111111111111111", "positions_angstrom": [[4.192, 7.309, 6.387], [10.113, 2.678, 7.063], [5.676, 0.878, 5.265], [5.411, 4.148, 12.043], [7.445, 2.252, 6.77], [3.863, 8.293, 12.431], [2.158, 2.069, 6.542], [4.826, 9.31, 11.631], [2.629, 6.923, 6.16], [9.114, 1.578, 10.522], [1.363, 6.406, 8.488], [3.299, 5.172, 12.209], [7.486, 5.762, 8.721], [6.693, 7.176, 8.608], [5.198, 10.013, 6.084], [9.327, 9.326, 10.152], [8.448, 8.192, 6.52], [7.812, 5.099, 10.163], [8.504, 9.013, 11.531], [10.499, 6.681, 6.12], [5.989, 3.708, 5.397], [3.764, 3.441, 10.089], [1.921, 7.25, 10.953], [3.377, 1.341, 7.337], [10.288, 8.113, 9.776], [1.363, 6.176, 6.86], [2.595, 0.536, 12.03], [5.959, 2.256, 6.147], [6.173, 9.706, 12.417], [1.162, 3.162, 7.223], [6.44, 9.789, 7.105], [3.641, 3.267, 14.002], [0.745, 6.803, 9.936], [10.096, 0.265, 10.456], [8.837, 1.728, 7.368], [5.156, 6.067, 6.028], [8.263, 9.516, 8.924], [6.666, 4.734, 7.767], [5.213, 7.354, 9.225], [4.387, 4.549, 13.388], [4.788, 8.552, 5.481], [1.696, 2.167, 15.522], [4.806, 5.96, 10.034], [4.737, 2.256, 7.247], [7.896, 1.083, 11.517], [1.644, 3.34, 8.779], [6.424, 5.077, 6.173], [7.751, 10.188, 12.455], [1.504, 7.606, 13.651], [8.28, 10.346, 13.913], [5.083, 5.46, 14.445], [8.926, 6.031, 8.038], [8.643, 1.626, 8.975], [3.774, 10.405, 6.753], [3.134, 1.925, 14.874], [9.15, 4.701, 11.117], [4.245, 7.67, 7.985], [7.83, 5.786, 5.673], [5.261, 8.602, 10.236], [1.404, 4.589, 6.537], [1.705, 9.682, 11.969], [2.191, 8.11, 12.337], [8.938, 6.659, 6.527], [8.978, 0.225, 6.755], [9.551, 3.076, 10.918], [2.813, 1.052, 8.834], [10.433, 5.524, 10.511], [2.518, 2.41, 9.768], [1.986, 1.813, 11.177], [4.285, 4.721, 10.974], [8.879, 5.042, 12.618], [8.029, 9.513, 7.313], [4.045, 6.777, 21.064], [9.587, 1.547, 25.308], [4.339, 9.38, 24.207], [0.84, 7.942, 25.732], [6.088, 1.545, 25.309], [0.945, 2.983, 20.505], [9.587, 6.796, 25.307], [4.382, 9.564, 22.073], [2.589, 8.264, 23.915], [7.837, 9.383, 24.21], [2.588, 6.793, 25.304], [4.359, 4.471, 22.134], [0.834, 5.501, 25.674], [0.838, 4.13, 24.206], [9.722, 6.534, 18.334], [7.833, 5.503, 25.681], [2.631, 0.48, 21.527], [0.774, 9.671, 22.079], [7.839, 2.696, 25.734], [7.597, 1.647, 21.246], [6.088, 3.016, 23.919], [9.596, 9.777, 20.068], [7.839, 7.945, 25.735], [4.337, 7.942, 25.733], [7.836, 4.133, 24.209], [9.986, 5.659, 16.629], [7.825, 8.354, 20.386], [5.981, 0.473, 21.655], [7.864, 9.67, 22.069], [2.588, 3.013, 23.914], [4.336, 2.692, 25.733], [4.513, 8.462, 19.997], [7.833, 0.254, 25.683], [9.576, 0.294, 23.724], [0.801, 7.746, 18.444], [1.122, 6.875, 21.552], [0.84, 2.692, 25.732], [2.583, 0.289, 23.722], [2.622, 5.49, 21.563], [2.167, 1.584, 19.82], [8.182, 7.764, 18.274], [0.763, 8.474, 20.393], [4.294, 8.29, 18.112], [6.148, 9.811, 19.991], [9.473, 4.789, 19.702], [0.838, 9.38, 24.206], [9.586, 8.268, 23.919], [6.083, 0.293, 23.723], [0.834, 0.251, 25.676], [4.338, 4.131, 24.206], [2.584, 5.539, 23.722], [7.972, 4.341, 22.03], [4.37, 1.542, 21.37], [6.088, 6.794, 25.308], [6.082, 5.542, 23.721], [5.998, 5.704, 21.493], [9.736, 2.114, 20.01], [9.563, 7.273, 20.368], [4.338, 0.251, 25.678], [0.715, 4.349, 22.085], [6.089, 8.267, 23.92], [2.219, 4.468, 19.903], [9.575, 5.543, 23.722], [7.915, 3.252, 19.939], [9.529, 0.61, 21.547], [9.587, 3.018, 23.919], [2.588, 1.544, 25.306], [9.493, 5.714, 21.66], [4.337, 5.5, 25.677], [6.18, 7.23, 20.052], [6.304, 4.499, 19.984], [0.874, 1.646, 22.002], [2.548, 6.696, 16.564], [4.039, 0.2, 11.317], [6.09, 6.086, 17.55], [10.125, 2.961, 17.155], [6.667, 10.275, 17.344], [2.794, 0.887, 13.567], [2.503, 10.423, 17.605], [6.695, 2.544, 14.991], [9.434, 7.097, 14.503], [7.752, 6.873, 21.884], [4.311, 1.381, 15.784], [2.598, 9.405, 20.155], [5.899, 1.657, 9.757], [0.397, 10.28, 14.586], [0.929, 4.308, 13.602], [7.467, 2.661, 18.173], [4.37, 2.925, 18.927], [6.702, 6.705, 12.562]]}, "structure_after_r2SCAN": {"cell_angstrom": [10.5, 10.5, 31.0], "elements": "Si O O O O O O Si O Si O O Si O Si Si O O O O O O O Si O Si Si Si O Si O O Si O Si O O O Si Si O O O O O O Si Si O O O O O O Si Si O O O O O Si Si O O O O Si O Si O Si O Hf Hf O Hf Hf Hf O O Hf Hf O O Hf Hf O Hf O O O O O O O Hf O Hf Hf O O O Hf O O O O O O Hf O O Hf O O O Hf O O O Hf O O O Hf O Hf O O O O O O O Hf Hf O Hf Hf O O O O Rb O Rb Rb Rb O Rb Rb Rb O O O Rb Rb Rb O Rb Rb", "tags": "000101010101000101100110101010011100000101101001111000110010110010111110122221212221221211212122211112212211221111111222222112211121212112212111111111111111111111", "positions_angstrom": [[4.192, 7.309, 6.387], [10.113, 2.678, 7.063], [5.676, 0.878, 5.265], [5.51, 4.117, 11.862], [7.445, 2.252, 6.77], [3.875, 8.324, 12.395], [2.158, 2.069, 6.542], [4.851, 9.334, 11.606], [2.629, 6.923, 6.16], [9.147, 1.572, 10.519], [1.363, 6.406, 8.488], [3.437, 5.201, 12.204], [7.486, 5.762, 8.721], [6.693, 7.176, 8.608], [5.198, 10.013, 6.084], [9.346, 9.32, 10.14], [8.448, 8.192, 6.52], [7.834, 5.088, 10.145], [8.522, 8.996, 11.502], [10.499, 6.681, 6.12], [5.989, 3.708, 5.397], [3.74, 3.467, 10.048], [1.981, 7.228, 10.889], [3.377, 1.341, 7.337], [10.302, 8.108, 9.743], [1.363, 6.176, 6.86], [2.632, 0.498, 11.964], [5.959, 2.256, 6.147], [6.202, 9.715, 12.388], [1.162, 3.162, 7.223], [6.44, 9.789, 7.105], [3.763, 3.065, 13.646], [0.757, 6.802, 9.938], [10.12, 0.259, 10.405], [8.837, 1.728, 7.368], [5.156, 6.067, 6.028], [8.263, 9.516, 8.924], [6.666, 4.734, 7.767], [5.213, 7.354, 9.225], [4.533, 4.402, 13.272], [4.788, 8.552, 5.481], [1.917, 2.174, 15.364], [4.806, 5.945, 9.948], [4.737, 2.256, 7.247], [7.958, 1.065, 11.53], [1.644, 3.34, 8.779], [6.424, 5.077, 6.173], [7.79, 10.162, 12.453], [1.452, 7.646, 13.534], [8.343, 10.253, 13.902], [5.266, 5.198, 14.389], [8.926, 6.031, 8.038], [8.643, 1.626, 8.975], [3.774, 10.405, 6.753], [3.316, 1.842, 14.699], [9.174, 4.698, 11.124], [4.245, 7.67, 7.985], [7.83, 5.786, 5.673], [5.288, 8.594, 10.226], [1.404, 4.589, 6.537], [1.733, 9.668, 11.787], [2.206, 8.13, 12.263], [8.938, 6.659, 6.527], [8.978, 0.225, 6.755], [9.571, 3.079, 10.882], [2.813, 1.052, 8.834], [10.444, 5.528, 10.499], [2.515, 2.41, 9.773], [1.998, 1.807, 11.173], [4.313, 4.733, 10.916], [8.887, 5.038, 12.615], [8.029, 9.513, 7.313], [4.349, 6.668, 20.509], [9.916, 1.464, 24.801], [4.668, 9.297, 23.7], [1.169, 7.858, 25.224], [6.417, 1.462, 24.801], [1.294, 2.872, 20.008], [9.916, 6.713, 24.8], [4.722, 9.47, 21.546], [2.918, 8.181, 23.407], [8.166, 9.3, 23.703], [2.917, 6.71, 24.797], [4.684, 4.392, 21.616], [1.163, 5.418, 25.166], [1.167, 4.047, 23.698], [10.04, 6.426, 17.865], [8.162, 5.42, 25.173], [2.961, 0.375, 21.03], [1.081, 9.592, 21.56], [8.168, 2.612, 25.227], [7.924, 1.569, 20.781], [6.417, 2.933, 23.412], [9.905, 9.697, 19.567], [8.168, 7.862, 25.228], [4.666, 7.859, 25.226], [8.165, 4.05, 23.701], [10.366, 5.483, 16.19], [8.153, 8.295, 19.947], [6.309, 0.393, 21.166], [8.192, 9.591, 21.565], [2.917, 2.93, 23.406], [4.665, 2.609, 25.226], [4.857, 8.381, 19.546], [8.162, 0.171, 25.176], [9.905, 0.211, 23.216], [1.11, 7.666, 17.944], [1.431, 6.771, 21.02], [1.169, 2.609, 25.225], [2.912, 0.206, 23.215], [2.946, 5.385, 21.069], [2.474, 1.446, 19.303], [8.526, 7.624, 17.6], [1.077, 8.386, 19.907], [4.658, 8.198, 17.646], [6.496, 9.73, 19.491], [9.747, 4.709, 19.191], [1.167, 9.297, 23.699], [9.915, 8.185, 23.412], [6.412, 0.21, 23.216], [1.163, 0.168, 25.168], [4.667, 4.048, 23.699], [2.913, 5.456, 23.214], [8.29, 4.271, 21.508], [4.694, 1.443, 20.853], [6.417, 6.71, 24.8], [6.411, 5.459, 23.214], [6.325, 5.618, 21.016], [10.056, 2.054, 19.546], [9.864, 7.192, 19.838], [4.667, 0.168, 25.171], [1.054, 4.261, 21.56], [6.418, 8.184, 23.412], [2.545, 4.39, 19.358], [9.904, 5.46, 23.215], [8.211, 3.176, 19.507], [9.866, 0.529, 21.063], [9.916, 2.935, 23.412], [2.917, 1.461, 24.798], [9.823, 5.641, 21.162], [4.666, 5.417, 25.17], [6.531, 7.155, 19.58], [6.601, 4.421, 19.496], [1.225, 1.563, 21.51], [2.958, 6.104, 16.843], [4.086, 0.218, 11.227], [6.402, 5.957, 17.194], [10.327, 2.83, 16.844], [6.792, 10.036, 16.808], [2.876, 0.694, 13.513], [2.793, 10.152, 17.165], [6.934, 2.687, 15.127], [9.406, 7.267, 14.539], [8.099, 6.81, 21.412], [4.553, 1.357, 15.546], [2.922, 9.276, 19.675], [5.966, 1.9, 9.895], [0.475, 10.256, 14.709], [1.039, 4.604, 13.839], [7.733, 2.588, 17.723], [4.696, 2.76, 18.441], [6.724, 6.695, 12.642]]}, "run_times": ["melt and quench of 2 cells with the learned potential PET-MAD, 64 runs (162 atoms): 3,650 to 7,437 s each on 4 vCPUs (AMD EPYC).", "r²SCAN relaxation, 106 runs (162 atoms): 187 to 972 s each on 16 vCPUs (AMD EPYC, Intel Xeon).", "HSE06 single point, 4 runs (162 atoms): 448 to 1,031 s each on 16 vCPUs (AMD EPYC, Intel Xeon).", "r²SCAN relaxation (162 atoms): 435 s on 16 vCPUs (AMD EPYC)."]}